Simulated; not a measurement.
{"formula": "Ag5GeO4", "space_group": "P2_1/c", "property": "spin–orbit splittings at the band edges", "method": {"name": "r²SCAN with spin–orbit coupling", "program": "dft", "known_error": "In our tests on 11 semiconductors with no atom heavier than tellurium, r²SCAN's split-off energies were typically 5% under the measured ones (in Carrier and Wei, arXiv:cond-mat/0403409), while its gaps are usually too narrow, and its spin splittings have had only one test against measurement (Sakano et al., arXiv:1205.3005)."}, "notes": ["The bands, and so the gap, were made self-consistent with spin–orbit coupling, with no atom moved.", "The crystal has an inversion, which with time reversal keeps every level twofold, so no band's spins are split.", "Coordinates of k are in the reciprocal axes of the conventional cell.", "The remaining notes are on the crystal's structure and ground state.", "r²SCAN puts Cu's and Ag's filled d levels too high, so such a compound's gap is typically 0.8 to 1.5 eV too narrow, and can close."], "values": {"r²SCAN_gap_without_the_coupling_eV": 0.97, "r²SCAN_gap_with_the_coupling_eV": 0.95, "valence_top_at": "zone-boundary point k = (0.5, 0, 0)", "conduction_bottom_at": "zone-boundary point k = (0, 0.5, 0.5)", "valence_spin_splitting_meV": 0, "valence_spin_splitting_coefficient_α_eV_Å": 0, "conduction_spin_splitting_meV": 0, "conduction_spin_splitting_coefficient_α_eV_Å": 0}, "structure": {"cell": {"a": 6.431, "b": 9.896, "c": 11.027, "beta": 123.98}, "sites": [["Ag", "4e", 0.0716, 0.0843, 0.4106], ["Ag", "4e", 0.2003, 0.6219, 0.4252], ["Ag", "4e", 0.3237, 0.094, 0.8023], ["Ag", "4e", 0.3473, 0.125, 0.0584], ["Ag", "4e", 0.4007, 0.6443, 0.1175], ["Ge", "4e", 0.2468, 0.6133, 0.7587], ["O", "4e", 0.0817, 0.7092, 0.5957], ["O", "4e", 0.1141, 0.6406, 0.861], ["O", "4e", 0.2198, 0.0624, 0.2227], ["O", "4e", 0.4327, 0.1553, 0.6424]], "relaxed_in": "r²SCAN", "starting_structure": "a measured one from the Crystallography Open Database"}, "ground_state": {"method": "r²SCAN", "program": "dft", "energy_above_hull_meV_per_atom": 0, "magnetic_order": "none"}, "notes_on_the_results": {"notes": ["Without the coupling, neither edge is a threefold level that lies clear of the other bands, so no split-off energy is given."]}, "run_times": {"this_property": ["r²SCAN+SOC single point with band energies (40 atoms, 16 k-points, with a search for the band edges over many further k-points): 65 s on 16 vCPUs (AMD EPYC)."]}}